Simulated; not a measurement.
{"formula": "CoPd", "space_group": "Cmcm", "property": "dilute substitutional solute", "of": {"solute": "Sn"}, "method": {"name": "r²SCAN supercell, relaxed in a fixed cell and corrected for its strain", "program": "dft", "known_error": "In pure non-magnetic metals, plain r²SCAN missed 22 measured heats of solution by 0.13 eV on average and up to 0.5, 32 changes of volume by 0.6 Å³ and up to 3.8, with transition metals' the worst, and 18 bindings with a vacancy by 0.07 eV and up to 0.2, and all three heats at saturation were 0.3 to 0.7 eV too high; no compound was checked; no magnet was checked in this functional."}, "notes": ["One atom of Sn took the place of one of Co or Pd in a ferromagnetic supercell of 64 atoms that repeats every 9.7 Å, and the atoms were relaxed in the fixed cell. Each of two unlike sites was calculated.", "The remaining notes are on the crystal's structure and ground state.", "r²SCAN puts the magnetic metals Cr, Fe and Co too low in energy beside many of their compounds, so one that has been made can seem unstable, most of all where that element is among its competing phases.", "r²SCAN can give a metal moments that are too large, or that the real one lacks, and can choose the wrong order."], "structure": {"cell": {"a": 2.652, "b": 9.784, "c": 4.045}, "sites": [["Co", "4c", 0, 0.0635, 0.25], ["Pd", "4c", 0, 0.3282, 0.25]], "relaxed_in": "r²SCAN", "starting_structure": "a calculated one from the Alexandria database"}, "values": {"replaces": "Co", "heat_of_solution_from_its_element_eV": -0.36, "chemical_potential_of_the_replaced_atom_for_that_heat_from_its_element_eV": 0.0, "heat_of_solution_at_saturation_eV": 1.58, "change_of_volume_Å3_per_solute_atom": 9.1}, "ground_state": {"method": "r²SCAN", "program": "dft", "energy_above_hull_meV_per_atom": 50, "magnetic_order": "ferromagnetic"}, "notes_on_the_results": {"notes": ["Its heat of solution on Co is −0.36 eV, counted from grey Sn (space group Fd-3m), so dissolving it gives off heat. By these energies the host lies above a mixture of other phases, and so can't grow in equilibrium. The conditions that those would set stand in for its growth, with a chemical potential, counted from the element at 0 K, of 0.00 eV for Co. The heat would be −0.05 eV on Pd. At saturation the heat on Co is 1.58 eV, with chemical potentials, counted from the elements at 0 K, of −1.94 eV for Sn and 0.00 eV for Co, in equilibrium with elemental Co, solid CoPd₂ from Alexandria and solid Pd₁₃Sn₂ from OQMD. That heat depends on how stable solid CoPd₂ and solid Pd₁₃Sn₂ really are, for which only a predicted structure was used. The higher the heat at saturation, the less dissolves. The host lies 50 meV per atom above its competing phases of other formulas, and is taken as level with them for the chemical potentials, which is a convention: setting them by the host and some of those phases could move a heat by many times that much. r²SCAN puts grey tin about 0.1 eV too low beside the metal, which raises a heat that is counted from it.", "With the Sn on Co, relaxing moves the nearest atoms: 4 Co by 0.17 Å outwards on average; 7 Pd by 0.02 to 0.13 Å outwards. The Sn ends 0.08 Å off the site, and as nearest neighbours has 4 Co at 2.54 to 2.86 Å and 7 Pd at 2.64 to 2.75 Å. By the cell's stress and the host's bulk modulus, each atom of Sn would swell the crystal by 9.1 Å³, or 69% of a mean atom's volume. For the fixed cell's strain, 0.04 eV has been taken off its energy there. For a large misfit, larger cells changed the heats by up to 0.2 eV in our three tests, and may change them by more. The solute is set against the supercell relaxed without it, which lies 0.06 eV under the undistorted crystal. The Sn has next to no moment. It changes the crystal's net moment by −3.63 μB.", "On Pd the Sn would change the volume by +4.9 Å³, and has 7 Co at 2.59 to 2.74 Å and 6 Pd at 2.65 to 2.82 Å.", "No site between the atoms was calculated. Each cell was relaxed again after the Sn had been pushed 0.3 Å off its place, so that no symmetry could hold it. That gained no more than 0.02 eV. A lower form may still have been missed. Zero-point motion and the entropy of vibrations are left out."]}, "run_times": {"this_property": ["Choice of a supercell: 3 s on 16 vCPUs (AMD EPYC).", "r²SCAN single point (4 atoms, 2,880 k-points, spin-polarised): 48 s on 16 vCPUs (AMD EPYC).", "r²SCAN single point, 6 runs (spin-polarised): from 46 s (4 atoms, 2,880 k-points) to 10 min (64 atoms, 180 k-points) on 16 vCPUs (AMD EPYC), summing to 40 min.", "r²SCAN relaxation in a fixed cell, 6 runs (64 atoms, 3×3×3 k-mesh, spin-polarised): from 3.5 min (5 steps) to 12 min (9 steps) on 16 vCPUs (AMD EPYC), summing to 39 min.", "Together these used 21 vCPU-hours.", "Its runs, timed or not, include those on the perfect crystal, but not any shared ones behind its elements' energies and its competing phases."]}}